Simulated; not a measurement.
{"formula": "NbAgIn2", "space_group": "P4/mmm", "property": "electric field gradients and quadrupole couplings", "method": {"name": "r²SCAN", "program": "dft", "known_error": "In our tests on 74 crystals, 83 quadrupole couplings of various elements lay typically 10% from the measured ones, and within 25% four times in five, though small ones can be far off."}, "notes": ["The gradients are for atoms at rest. Vzz is the tensor's principal value of largest size. A coupling is the size of eQVzz/h, for the isotope's tabulated quadrupole moment Q (Stone, IAEA, INDC(NDS)-0833, 2021).", "Spin–orbit coupling is left out, which can move the gradients at and beside In. In our tests it moved some heavy elements' by next to nothing, and Bi's in Bi₂Se₃ by over half."], "caution": "Some of these results are doubtful; see the notes after them.", "values": {"sites": {"Nb": {"Vzz_1e21_V_per_m2": 0.22, "asymmetry": 0.0, "isotope": "93Nb", "quadrupole_coupling_size_MHz": 1.71, "highest_NQR_line_MHz": 0.286}, "Ag": {"Vzz_1e21_V_per_m2": 9.11, "asymmetry": 0.0}, "In": {"Vzz_1e21_V_per_m2": 15.3, "asymmetry": 0.32, "Vzz_axis": "at right angles to c", "isotope": "115In", "quadrupole_coupling_size_MHz": 285, "highest_NQR_line_MHz": 47.1}}}, "structure": {"cell": {"a": 4.374, "c": 4.045}, "sites": [["Nb", "1a", 0, 0, 0], ["Ag", "1c", 0.5, 0.5, 0], ["In", "2e", 0, 0.5, 0.5]], "relaxed_in": "r²SCAN", "starting_structure": "a calculated one from the Alexandria database"}, "ground_state": {"method": "r²SCAN", "program": "dft", "energy_above_hull_meV_per_atom": 81, "magnetic_order": "none"}, "notes_on_the_results": {"notes": ["By Löwdin's projections, In's p orbital along the axis of Vzz holds 0.65 electrons, and the two across it 0.82 each on average. These counts move charge from anions to cations, so they compare only between sites with like neighbours, and to about 0.03 electron. In our tests an imbalance of under 0.2 electron followed the gradient poorly.", "At Nb and Ag, a coarser mesh of k-points may change the gradient by up to a quarter, or by 0.04 × 10²¹ V/m² where it is small."]}, "run_times": {"this_property": ["r²SCAN single point with electric field gradients (4 atoms, 12,312 k-points): 12 s on 16 vCPUs (AMD EPYC).", "r²SCAN single point with electric field gradients (4 atoms, 4,732 k-points): 13 s on 4 vCPUs (AMD EPYC).", "r²SCAN single point (4 atoms, 2,662 k-points): 11 s on 4 vCPUs (AMD EPYC).", "Together these used 4.8 vCPU-minutes."]}}